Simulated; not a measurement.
{"material": "amorphous In₈₅Si₈Ga₇ oxide", "family": "amorphous oxide semiconductors", "design": {"base": "In", "second": "Si", "second_percent": 8, "third": "Ga", "third_percent": 7, "fourth": null, "fourth_percent": 0}, "nominal_atomic_percent": {"Ga": 2.76, "In": 33.46, "O": 60.63, "Si": 3.15}, "method": "One cell of this glass, which learned potentials quenched from the melt and DFT then relaxed. One cell's values scatter about the glass's. Springs kept the hot anions from pairing. So fast a quench leaves more disorder than a real glass has, and the composition may really crystallise or unmix. VASP then calculated the cells in r²SCAN+rVV10 at one k-point, without spin. A cell counts as relaxed if no force is over 0.15 eV/Å. A learned potential proposes how the ions follow a strain or a field, and directions in which it slides are pinned. That can leave one cell's modulus a fifth too high. The moduli are Voigt's averages, an upper bound. Neighbours are counted within 1.32 times the cation's usual distance to its three nearest anions, and their means are over the cations. The mean bond length averages each kind of bond's median. The formation energy is from the elements' crystals and molecules, whose runs had their own cutoff and k-meshes, with no correction. The electrons' responses are plain r²SCAN's. ε∞ is from our DFT code, by perturbation theory on a 3×3×3 mesh, with the cells as VASP had relaxed them. The ions' part of κ is VASP's, with Born charges from a finite field at one k-point. The spectrum is VASP's, of independent electrons on a 3×3×3 mesh, with the empty bands raised by HSE06's shift. Tauc's line is fitted where α is 30,000 to 200,000 per cm, and no gap is given where it ends well below the cells' lowest transitions. The index is at 633 nm, from our DFT code's ε∞, with that spectrum's dispersion.", "check_against_measurements": {"summary": "Against measurements on dense films and bulk glasses of oxides and oxynitrides, this method's mean error, and its root-mean-square error in a change, were: density 1% low and 5% (45 cases); Young's modulus 18% low and 21% (29 cases); index 1% high and 3% (34 cases); dielectric constant κ 3% low and 37% (76 cases); Tauc gap 13% low and 23% (31 cases, and 1 with no value). Over amorphous materials of all sorts, they were 1% high and 2% for 50 bond lengths, and 1% high and 13% for 53 coordination numbers. No formation energy or thermal conductivity was compared. Those cases had ε∞ from VASP's finite field at one k-point, so the index and κ with our DFT code's ε∞ haven't been compared with measurements.", "properties": {"density": {"bar": "met", "least_change_taken_as_resolved": "12%"}, "Young's modulus": {"bar": "missed, with an error in a change of 21% (23% among films), against a bar of 11% and 64% for predicting no change", "least_change_taken_as_resolved": "26%"}, "refractive index": {"bar": "missed, with an error in a change of 4.1% among films, against a bar of 3.5% and 19% for predicting no change", "least_change_taken_as_resolved": "7%"}, "dielectric constant κ": {"bar": "missed, with an error in a change of 37% (45% among films), against a bar of 15% and 90% for predicting no change", "least_change_taken_as_resolved": "57%"}, "mean bond length": {"bar": "missed, with an error in a change of 2.7% among films, against a bar of 2% and 22% for predicting no change", "least_change_taken_as_resolved": "4%"}, "mean coordination number": {"bar": "missed, with an error in a change of 13% (15% among films), against a bar of 10% and 69% for predicting no change", "least_change_taken_as_resolved": "17%"}}}, "atoms_in_the_cell": {"Ga": 3, "In": 33, "O": 60, "Si": 3}, "density_g_per_cm3": 6.497, "youngs_modulus_gpa": 102.739, "mean_coordination": 5.436, "mean_bond_length_angstrom": 2.113, "formation_energy_ev_per_atom": -1.908, "static_dielectric_constant": 15.192, "refractive_index": 2.13, "bulk_modulus_gpa": 103.612, "shear_modulus_gpa": 38.487, "electronic_dielectric_constant": 4.285, "hse06_gap_between_levels_at_gamma_ev": 2.264, "failures": [], "structure_from_the_learned_potential": {"cubic_cell_side_angstrom": 10.903, "positions_angstrom": {"Ga": [[6.668, 10.001, 1.604], [0.813, 8.089, 6.895], [5.184, 4.324, 5.569]], "In": [[5.259, 9.114, 6.163], [7.558, 5.054, 10.607], [9.783, 9.575, 0.65], [7.987, 9.818, 4.201], [10.864, 5.202, 4.618], [1.837, 8.805, 9.698], [2.526, 10.657, 6.473], [4.339, 10.806, 9.63], [2.702, 6.971, 4.588], [7.902, 10.687, 7.701], [7.99, 1.731, 10.472], [0.339, 0.587, 8.774], [1.969, 1.033, 1.178], [5.806, 6.68, 3.19], [8.75, 6.773, 2.19], [1.291, 7.006, 1.572], [0.349, 9.384, 3.741], [4.77, 1.403, 3.994], [2.722, 4.185, 2.465], [6.595, 6.64, 7.862], [10.358, 4.072, 1.135], [5.384, 2.752, 8.19], [9.9, 1.209, 2.506], [2.489, 3.156, 5.996], [10.26, 1.8, 5.838], [5.146, 2.216, 0.824], [3.309, 5.963, 7.788], [10.088, 6.647, 9.236], [4.439, 6.912, 0.364], [2.471, 3.937, 9.988], [7.603, 3.754, 3.198], [8.259, 4.232, 6.674], [4.01, 9.481, 2.989]], "O": [[4.081, 5.848, 2.199], [3.877, 5.52, 9.82], [0.798, 2.533, 9.469], [5.85, 2.653, 2.736], [1.53, 5.709, 3.297], [7.372, 8.889, 8.657], [10.014, 0.261, 4.352], [10.797, 8.277, 10.297], [5.136, 9.007, 10.123], [6.395, 5.039, 4.453], [8.299, 5.589, 8.536], [7.411, 7.645, 6.246], [6.406, 6.858, 10.076], [3.575, 5.24, 5.682], [4.239, 10.335, 7.612], [4.779, 7.41, 7.387], [3.18, 2.862, 3.997], [9.384, 5.957, 0.287], [6.47, 3.34, 10.403], [2.673, 7.967, 0.407], [1.088, 6.532, 5.826], [6.326, 0.478, 0.334], [4.853, 2.541, 6.031], [4.266, 1.915, 9.688], [8.638, 2.621, 1.631], [0.37, 4.974, 8.949], [0.571, 3.37, 5.176], [2.165, 8.409, 3.048], [4.582, 7.915, 4.514], [6.93, 10.348, 5.921], [6.202, 4.535, 7.229], [9.786, 0.347, 7.271], [2.19, 10.883, 10.22], [1.792, 7.265, 8.278], [7.083, 1.483, 8.506], [7.079, 5.458, 1.778], [9.81, 3.149, 7.578], [1.184, 9.755, 7.972], [9.365, 3.463, 10.148], [6.072, 10.51, 3.294], [9.179, 5.864, 5.676], [0.594, 2.476, 1.935], [1.522, 9.106, 5.491], [10.433, 8.023, 2.189], [9.611, 0.345, 10.234], [1.441, 1.439, 6.791], [9.912, 7.768, 7.388], [8.49, 2.936, 5.052], [0.432, 10.595, 1.881], [1.343, 5.01, 0.733], [7.506, 7.911, 3.332], [3.916, 10.604, 4.889], [3.154, 3.827, 7.931], [3.141, 2.924, 0.85], [8.516, 10.458, 2.175], [9.593, 8.495, 4.941], [5.326, 8.381, 1.743], [3.775, 0.474, 2.031], [7.67, 8.846, 0.387], [9.582, 4.953, 2.952]], "Si": [[6.674, 8.511, 10.052], [8.992, 7.454, 6.034], [10.511, 3.558, 8.971]]}}, "structure_relaxed_by_dft": {"cubic_cell_side_angstrom": 10.882, "positions_angstrom": {"Ga": [[6.647, 9.974, 1.602], [0.81, 8.082, 6.878], [5.179, 4.314, 5.553]], "In": [[5.253, 9.102, 6.148], [7.546, 5.042, 10.577], [9.77, 9.558, 0.653], [7.973, 9.805, 4.196], [10.828, 5.199, 4.612], [1.856, 8.793, 9.682], [2.527, 10.644, 6.466], [4.344, 10.795, 9.623], [2.699, 6.944, 4.553], [7.894, 10.655, 7.696], [7.975, 1.729, 10.454], [0.34, 0.578, 8.764], [1.968, 1.039, 1.18], [5.797, 6.674, 3.198], [8.722, 6.776, 2.164], [1.274, 6.995, 1.547], [0.349, 9.366, 3.736], [4.783, 1.395, 4.004], [2.691, 4.164, 2.469], [6.565, 6.627, 7.849], [10.342, 4.071, 1.131], [5.378, 2.741, 8.173], [9.881, 1.215, 2.509], [2.476, 3.149, 5.976], [10.243, 1.793, 5.831], [5.133, 2.215, 0.832], [3.278, 5.949, 7.76], [10.092, 6.635, 9.212], [4.441, 6.878, 0.374], [2.475, 3.917, 9.959], [7.596, 3.759, 3.184], [8.232, 4.223, 6.667], [3.992, 9.465, 2.982]], "O": [[4.06, 5.83, 2.225], [3.866, 5.509, 9.795], [0.796, 2.519, 9.463], [5.856, 2.646, 2.738], [1.496, 5.695, 3.275], [7.367, 8.858, 8.643], [9.997, 0.26, 4.351], [10.799, 8.262, 10.29], [5.132, 8.992, 10.113], [6.406, 5.036, 4.452], [8.286, 5.581, 8.514], [7.378, 7.638, 6.229], [6.389, 6.834, 10.059], [3.562, 5.223, 5.65], [4.244, 10.322, 7.608], [4.747, 7.399, 7.366], [3.172, 2.833, 3.986], [9.375, 5.954, 0.28], [6.451, 3.331, 10.386], [2.684, 7.939, 0.405], [1.096, 6.513, 5.82], [6.307, 0.472, 0.323], [4.866, 2.518, 6.014], [4.241, 1.927, 9.662], [8.624, 2.617, 1.619], [0.379, 4.955, 8.901], [0.564, 3.368, 5.16], [2.155, 8.392, 3.029], [4.572, 7.899, 4.505], [6.924, 10.338, 5.915], [6.172, 4.53, 7.228], [9.773, 0.336, 7.258], [2.196, 10.865, 10.208], [1.767, 7.244, 8.279], [7.074, 1.479, 8.49], [7.049, 5.457, 1.764], [9.782, 3.124, 7.56], [1.195, 9.742, 7.954], [9.345, 3.461, 10.125], [6.059, 10.497, 3.301], [9.157, 5.855, 5.683], [0.602, 2.488, 1.951], [1.526, 9.095, 5.471], [10.408, 8.016, 2.191], [9.592, 0.339, 10.216], [1.434, 1.446, 6.784], [9.883, 7.77, 7.382], [8.472, 2.93, 5.037], [0.436, 10.587, 1.882], [1.338, 5.0, 0.706], [7.494, 7.902, 3.336], [3.902, 10.581, 4.882], [3.144, 3.814, 7.905], [3.136, 2.923, 0.851], [8.499, 10.451, 2.168], [9.581, 8.475, 4.929], [5.321, 8.367, 1.742], [3.782, 0.481, 2.018], [7.674, 8.802, 0.393], [9.545, 4.951, 2.944]], "Si": [[6.666, 8.483, 10.039], [8.964, 7.448, 6.027], [10.492, 3.542, 8.948]]}}, "run_times": ["r²SCAN response to a field in our DFT code, 4 runs (99 atoms): 26 to 31 s each on one H100."]}